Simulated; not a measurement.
{"formula": "Zn2InPN4", "space_group": "Pmn2_1", "property": "effective masses", "method": {"name": "r²SCAN without spin–orbit coupling or phonons, as the bare bands' conductivity masses, averaged over each edge's carriers at 300 K", "program": "The DFT code and BoltzTraP2 26.3.1", "known_error": "In our tests against HSE06 with spin–orbit coupling, r²SCAN's mean masses were 8% off for the electrons of 12 semiconductors and 13% off for the holes of nine, which were mostly too light."}, "notes": ["A carrier's mass is the harmonic mean over directions.", "The distance to the next band is the least at one k-point, among the states within 0.1 eV of the edge.", "The remaining notes are on the crystal's structure and ground state.", "The gap in r²SCAN is typically 20 to 30% too narrow, by our tests."], "values": {"electron_mass_mₑ": 0.27, "electron_masses_by_direction_mₑ": {"along a": 0.24, "along c": 0.28, "along b": 0.31}, "electron_density_of_states_mass_mₑ": 0.27, "effective_density_of_conduction_states_at_300_K_per_cm3": 3.5e+18, "conduction_bottom_at": "Γ", "distance_to_the_next_conduction_band_eV": 1.74, "hole_mass_mₑ": 1.2, "hole_masses_by_direction_mₑ": {"along a": 0.55, "along b": 2.6, "along c": 3.3}, "hole_density_of_states_mass_mₑ": 2.1, "effective_density_of_valence_states_at_300_K_per_cm3": 7.6e+19, "valence_top_at": "Γ", "distance_to_the_next_valence_band_eV": 0.33}, "structure": {"cell": {"a": 6.389, "b": 5.513, "c": 5.226}, "sites": [["Zn", "4b", 0.2477, 0.1693, 0], ["In", "2a", 0, 0.3477, 0.4984], ["P", "2a", 0, 0.6806, 0.0013], ["N", "2a", 0, 0.3912, 0.91], ["N", "2a", 0, 0.6959, 0.3167], ["N", "4b", 0.2096, 0.8222, 0.8864]], "relaxed_in": "r²SCAN", "starting_structure": "a calculated one from the Alexandria database"}, "ground_state": {"method": "r²SCAN", "program": "dft", "energy_above_hull_meV_per_atom": 0, "magnetic_order": "none"}, "run_times": {"this_property": ["r²SCAN single point with band energies (16 atoms, 48 k-points, bands at 63 k-points): 24 s on 4 vCPUs (AMD EPYC).", "r²SCAN single point with band energies, 5 runs (16 atoms, 48 k-points): from 8 s (bands at 88 k-points) to 39 s (bands at 320 k-points) on 16 vCPUs, summing to 1.8 min.", "BoltzTraP2, band interpolation and Boltzmann transport (16 atoms, 5 bands, 568 irreducible k-points): 22 s on 4 vCPUs (AMD EPYC).", "Together these used 32 vCPU-minutes."]}}